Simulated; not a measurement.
{"formula": "Sc3CoGa5", "space_group": "P-62m", "property": "dilute substitutional solute", "of": {"solute": "Ir"}, "method": {"name": "r²SCAN supercell, relaxed in a fixed cell and corrected for its strain", "program": "dft", "known_error": "In pure non-magnetic metals, plain r²SCAN missed 22 measured heats of solution by 0.13 eV on average and up to 0.5, 32 changes of volume by 0.6 Å³ and up to 3.8, with transition metals' the worst, and 18 bindings with a vacancy by 0.07 eV and up to 0.2, and all three heats at saturation were 0.3 to 0.7 eV too high; no compound was checked."}, "notes": ["One atom of Ir took the place of one of Co or Ga or Sc in a supercell of 54 atoms that repeats every 10.4 Å, and the atoms were relaxed in the fixed cell. Each of four unlike sites was calculated.", "An element's sites are numbered in the order in which the structure lists them."], "caution": "The crystal's structure or ground state is in some doubt; see the notes after the results.", "values": {"replaces": "Co", "heat_of_solution_from_its_element_eV": -2.03, "chemical_potential_of_the_replaced_atom_for_that_heat_from_its_element_eV": -0.62, "heat_of_solution_at_saturation_eV": 0.04, "change_of_volume_Å3_per_solute_atom": 6.3}, "structure": {"cell": {"a": 6.574, "c": 4.014}, "sites": [["Sc", "3f", 0.403, 0, 0], ["Co", "1a", 0, 0, 0], ["Ga", "2d", "1/3", "2/3", 0.5], ["Ga", "3g", 0.7636, 0, 0.5]], "relaxed_in": "r²SCAN", "starting_structure": "a guess, made by putting other elements into another crystal's structure, and relaxing or resizing it with learned potentials"}, "ground_state": {"method": "r²SCAN", "program": "dft", "energy_above_hull_meV_per_atom": 0, "magnetic_order": "none"}, "notes_on_the_results": {"notes": ["Its heat of solution on Co is −2.03 eV, counted from fcc Ir (space group Fm-3m), so dissolving it gives off heat. That is for the growth of the host that favours the solute most, with a chemical potential, counted from the element at 0 K, of −0.62 eV for Co, in equilibrium with solid Sc₃Ga₅ from the Materials Project. The heat would be −0.91 eV on Ga1, −0.83 eV on Ga2 and 0.98 eV on Sc, in the growth that favours each. So those differences needn't be site preferences. The Ir prefers the site of Co to that of Ga1 by 1.33 eV where the host is grown poorest in Co, the site of Co to that of Ga1 by 0.68 eV where it is poorest in Ga, and the site of Co to that of Ga1 by 1.53 eV where it is poorest in Sc. At saturation the heat on Co is 0.04 eV, with chemical potentials, counted from the elements at 0 K, of −1.53 eV for Ir and −0.08 eV for Co, in equilibrium with solid Sc₃IrGa₅ (structure by analogy). That heat depends on how stable solid Sc₃IrGa₅ really is, for which only a predicted structure was used. The higher the heat at saturation, the less dissolves.", "With the Ir on Co, relaxing moves the nearest atoms: 6 Ga by 0.07 Å outwards; 3 Sc by 0.07 Å outwards. The Ir stays on the site, and as nearest neighbours has 6 Ga at 2.61 Å and 3 Sc at 2.72 Å. By the cell's stress and the host's bulk modulus, each atom of Ir would swell the crystal by 6.3 Å³, or 38% of a mean atom's volume. The Ir has next to no moment.", "On Ga1 the Ir would change the volume by −0.3 Å³, has next to no moment, and has 3 Ga at 2.58 Å and 6 Sc at 2.77 Å. On Ga2 it would change the volume by +0.8 Å³, has a moment of 0.32 μB, and has 2 Co at 2.46 Å and 4 Ga at 2.52 to 2.65 Å. On Sc it would change the volume by −8.2 Å³, has next to no moment, and has 1 Co at 2.44 Å and 10 Ga at 2.69 to 3.25 Å.", "No site between the atoms was calculated. Each cell was relaxed again after the Ir had been pushed 0.3 Å off its place, so that no symmetry could hold it. That gained no more than 0.02 eV. A lower form may still have been missed. Zero-point motion and the entropy of vibrations are left out.", "The remaining notes are on the crystal's structure and ground state.", "Learned potentials relaxed some other structures of this formula and put them higher, and DFT didn't calculate them, so one may still be lower."]}, "run_times": {"this_property": ["Choice of a supercell: 4 s on 16 vCPUs (AMD EPYC).", "r²SCAN single point, 11 runs: from 19 s (9 atoms, 1,050 k-points) to 14 min (54 atoms, 175 k-points, spin-polarised) on 16 vCPUs, summing to 39 min.", "r²SCAN relaxation in a fixed cell, 13 runs (54 atoms, 3×3×3 k-mesh): from 16 s (4 steps) to 7.6 min (spin-polarised, 5 steps) on 16 vCPUs, summing to 28 min.", "Together these used 18 vCPU-hours.", "Its runs, timed or not, include those on the perfect crystal, but not any shared ones behind its elements' energies and its competing phases."]}}